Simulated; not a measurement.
{"formula": "Ni2P2Se3S3", "space_group": "P1", "property": "refractive index and optical absorption", "method": {"name": "r²SCAN+rVV10 by independent particles, moved to HSE06's gap, without excitons, local fields, phonons or spin–orbit coupling", "program": "dft", "known_error": "We have no test on magnets, and in our tests on 54 other crystals with direct gaps over 1.2 eV, it missed the refractive index measured below the gap by 3% on average."}, "notes": ["In a magnet one shift for all transitions is crude, and those within an ion's own shell, which colour many such crystals, are missing. Local fields would lower the index and the absorption most for light polarised perpendicular to its layers. In our tests on four layered semiconductors, that index less the one within the layers was 0.2 to 0.6 too high, so a large birefringence may be half the real one, and a small one many times too small or of the wrong sign.", "HSE06 can open a false gap in a magnetic chalcogenide, pnictide or intermetallic compound of V, Cr, Fe, Co or Ni that is really a metal, or make a real gap far too wide: in one of our tests three times the measured one.", "The onsets share the error of HSE06's gap. In our tests on 44 magnetic insulators of 3d metals, HSE06 missed the measured gap, mostly an edge of absorption, by 0.7 eV on average, and was usually too wide.", "The remaining notes are on the crystal's structure and ground state.", "Without a U, the gap in r²SCAN+rVV10 of a compound with moments on an open d shell can be several times too narrow.", "r²SCAN+rVV10 can choose the wrong magnetic order, or give one to a crystal that really has none."], "structure": {"cell": {"a": 5.939, "b": 5.971, "c": 6.772, "alpha": 81.47, "beta": 73.55, "gamma": 60.52}, "sites": [["Ni", "1a", 0, 0, 0], ["Ni", "1a", 0.3332, 0.3441, 0.0014], ["P", "1a", 0.6251, 0.6572, 0.1618], ["P", "1a", 0.7108, 0.6722, 0.827], ["Se", "1a", 0.0968, 0.3228, 0.7473], ["Se", "1a", 0.2447, 0.0108, 0.2477], ["Se", "1a", 0.7422, 0.0269, 0.7486], ["S", "1a", 0.3914, 0.6734, 0.7688], ["S", "1a", 0.5988, 0.3244, 0.2279], ["S", "1a", 0.9367, 0.664, 0.2277]], "relaxed_in": "r²SCAN+rVV10", "starting_structure": "a calculated one from the Alexandria database"}, "values": {"refractive_index_at_long_wavelengths": 2.8, "electronic_permittivity": 7.85, "refractive_index_at_589_nm": 3.13, "refractive_index_at_589_nm_by_polarisation": {"perpendicular to the ab plane": 2.57, "nearly perpendicular to the ac plane": 3.34, "at 7° from a": 3.4}, "birefringence_at_long_wavelengths": 0.577, "birefringence_at_589_nm": 0.826, "abbe_number": null, "onset_of_direct_absorption_at_1_per_μm_eV": 2.69, "onset_above_band_gap_eV": 0.03, "onset_of_direct_absorption_at_10_per_μm_eV": 2.79, "direct_absorption_at_589_nm_per_μm": 0, "efficiency_of_an_ideal_solar_cell_0.5_μm_thick_by_direct_absorption_percent": 8.9}, "ground_state": {"method": "r²SCAN+rVV10", "program": "dft", "energy_above_hull_meV_per_atom": 5, "magnetic_order": "antiferromagnetic"}, "notes_on_the_results": {"notes": ["Every transition is moved up by 1.24 eV, which makes the least direct gap 2.68 eV, as in HSE06. The band gap in HSE06 is 2.66 eV, and without phonons nothing is absorbed between the two.", "The transition across r²SCAN+rVV10's least direct gap is weak: its Kane energy 2|p|²/m is 0.44 eV, as a mean over polarisations. The first transition at that point whose mean Kane energy is 1 eV or more lies 2.18 eV higher.", "Some polarisation reaches 1 per μm at 2.68 eV, and at 2.78 eV all of them do, a spread of 0.10 eV. The first polarisation lies at 7° from a and the last perpendicular to the ab plane, 83° apart.", "Up to 10 eV, the mean ε₂, smoothed by 0.1 eV, has peaks of 12 at 3.1 eV and 9.3 at 7.0 eV.", "The mean index rises by 0.4607 from 656 to 486 nm, for an Abbe number of 4.6, which doesn't count, since the crystal absorbs at or near those wavelengths.", "Sunlight (AM1.5G) offers 4.4 mA/cm² above the band gap of 2.66 eV, of which a film 500 nm thick on a mirror, with no reflection at its front, absorbs 4.1. With only the radiative loss of a perfect absorber with that gap, a film's efficiency would be 8.9%."]}, "run_times": {"this_property": ["HSE06 single point with band energies (20 atoms, 18 k-points, bands at 10 k-points, spin-polarised): 2.1 min on 16 vCPUs (AMD EPYC).", "r²SCAN+rVV10 single point with independent-particle optics (20 atoms, 100 k-points, 50-point k-mesh for the optics, 209 bands, k·p interpolation between the k-points, spin-polarised): 2.2 min on 16 vCPUs (AMD EPYC).", "r²SCAN+rVV10 single point with independent-particle optics (20 atoms, 100 k-points, 1 k-point for the optics, 49 empty bands, spin-polarised): 1.9 min on 16 vCPUs (AMD EPYC).", "Together these used 99 vCPU-minutes."]}}